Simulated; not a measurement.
{"formula": "RbKBeH4", "space_group": "Cmcm", "property": "effective masses", "method": {"name": "r²SCAN without spin–orbit coupling or phonons, as the bare bands' conductivity masses, averaged over each edge's carriers at 300 K", "program": "The DFT code and BoltzTraP2 26.3.1", "known_error": "In our tests against HSE06 with spin–orbit coupling, r²SCAN's mean masses were 8% off for the electrons of 12 semiconductors and 13% off for the holes of nine, which were mostly too light."}, "notes": ["A carrier's mass is the harmonic mean over directions.", "The distance to the next band is the least at one k-point, among the states within 0.1 eV of the edge.", "Coordinates of k are in the reciprocal axes of the conventional cell.", "The remaining notes are on the crystal's structure and ground state.", "The gap in r²SCAN is typically 20 to 30% too narrow, by our tests."], "values": {"electron_mass_mₑ": 0.75, "electron_masses_by_direction_mₑ": {"along a": 0.56, "along c": 0.71, "along b": 1.2}, "electron_density_of_states_mass_mₑ": 0.76, "effective_density_of_conduction_states_at_300_K_per_cm3": 1.7e+19, "conduction_bottom_at": "zone-boundary point k = (0, 1, 0)", "distance_to_the_next_conduction_band_eV": 0.12, "hole_mass_mₑ": 1.7, "hole_masses_by_direction_mₑ": {"along c": 1.1, "along a": 2.0, "along b": 3.2}, "hole_density_of_states_mass_mₑ": 1.7, "effective_density_of_valence_states_at_300_K_per_cm3": 5.6e+19, "valence_top_at": "Γ", "distance_to_the_next_valence_band_eV": 0.14}, "structure": {"cell": {"a": 5.281, "b": 9.766, "c": 9.032}, "sites": [["Rb", "4a", 0, 0, 0], ["K", "4c", 0, 0.2967, 0.25], ["Be", "4c", 0, 0.6328, 0.25], ["H", "8f", 0, 0.2812, 0.6166], ["H", "8g", 0.2219, 0.5479, 0.25]], "relaxed_in": "r²SCAN", "starting_structure": "a calculated one from the Alexandria database"}, "ground_state": {"method": "r²SCAN", "program": "dft", "energy_above_hull_meV_per_atom": 40, "magnetic_order": "none"}, "run_times": {"this_property": ["r²SCAN single point with band energies (14 atoms, 48 k-points, bands at 55 k-points): 17 s on 4 vCPUs (Intel Xeon).", "r²SCAN single point with band energies, 4 runs (14 atoms, 48 k-points): from 6 s (bands at 320 k-points) to 16 s (bands at 153 k-points) on 16 vCPUs (Intel Xeon), summing to 40 s.", "BoltzTraP2, band interpolation and Boltzmann transport (14 atoms, 6 bands, 398 irreducible k-points): 5 s on 4 vCPUs (Intel Xeon).", "Together these used 12 vCPU-minutes."]}}